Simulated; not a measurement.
{"material": "amorphous La₀.₉Al₀.₁O₁.₅ on 3C-SiC", "family": "amorphous insulators on silicon, germanium and other cubic channels", "design": {"channel": "3C-SiC", "host": "La", "guest": "Al", "share": 0.1, "nitrogen": 0}, "what": "one periodic stack of partly crystallised La₀.₉Al₀.₁O₁.₅ and 3C-SiC(001), with two interfaces", "formula": "Al3La27C60O65Si70", "method": "A stack is periodic, with two abrupt interfaces on 3C-SiC(001), and has no native oxide, interlayer, hydrogen or fixed charge. Both of the channel's faces end in Si. The insulator has just enough extra anions to take the electrons of the faces' cut bonds. The insulator was melted and quenched between the faces by the learned potential PET-MAD, with every mass set to 25 u, under restraints that keep the channel whole, its back bonds free of anions, the anions apart and the film unpolarised. Then r²SCAN relaxed it for up to about eight steps at one k-point, with the channel's inner planes held, and lined up the two sides by the potentials at their atoms. The insulator's edges are medians over 6 cells of the glass alone, which PET-MAD quenched and r²SCAN relaxed. They are from PBE0 with 1/ε∞ of exact exchange, in one snapshot of PET-MAD's zero-point and 300 K vibrations. The channel's edges are HSE06's at r²SCAN's lattice, with the valence edge raised as spin–orbit coupling raises r²SCAN's. The code is our DFT code, but for the channel's lattice and spin–orbit shift and the glass's ε∞, which are VASP's.", "check_against_measurements": {"summary": "This method failed its check, against internal photoemission from one group on 12 channels and photoemission from seven groups on silicon. Between channels, a change in the insulator's conduction edge over the channel's valence edge was 0.68 eV off (root mean square), where 0.5 was allowed and predicting no change gives 0.70. A change of insulator was 0.69 eV off for electrons, against 0.64, and 0.87 for holes, against 0.92. Without silica, both were about twice as far off as predicting no change. Against internal photoemission, the conduction edges of insulators other than silica lay 0.5 eV too low on silicon, on average, and 0.5 eV too high on germanium. Barriers for holes were 0.7 eV too high on average, and Al₂O₃'s and HfO₂'s on silicon 0.9 to 2.3 eV too high. Nine of the alloy channels weren't compared, SiGe among them. The channel's gap, which the barrier for electrons subtracts, is unchecked, as are the density, the permittivity and the bonds.", "properties": {}}, "caveats": ["The potential feels no long-range field, and it sets where the ions near the interface end up, and so the interface's dipole. Melting eight pairs again in r²SCAN moved their mean barriers by up to 0.7 eV, and the standard errors leave that out.", "A stack has a gap if r²SCAN gives it over 0.3 eV at its one k-point. The others are averaged in, and the mean is unsound if they are the majority.", "By our own rule, a cell is partly crystallised if its cations' strongest Bragg peak is over half a perfect crystal's. Glassy ones have 0.15 to 0.4 of it, and some lie between.", "The hybrid's gaps of these glasses can miss those of real films by about 2 eV either way. Silica's is 9.9 eV against a measured 8.9 (Afanas'ev and Stesmans, 2000)."], "this_stack": {"electron_barrier_ev": 2.775, "hole_barrier_ev": 0.282, "r2scan_gap_at_one_k_point_ev": 2.094}, "mean_of_all_stacks": {"electron_barrier_ev": 2.943, "hole_barrier_ev": 0.115, "percent_with_a_gap": 100.0}, "partly_crystallised": true, "strongest_bragg_peak_of_the_cations": 0.525, "mean_atom_of_the_channel_faces": {"bonds_to_insulator_anions": 2.0, "bonds_to_insulator_cations": 0.0, "bonds_along_the_face": 0.0, "share_with_under_four_bonds": 0.0}, "largest_force_left_ev_angstrom": 0.084, "quench_ps": 13.8, "structure_from_learned_potential": {"lattice_angstrom": [[8.708, 4.354, 0.0], [-4.354, 8.708, 0.0], [0.0, 0.0, 30.741]], "sites_fractional": [["Si", 0.9671, 0.9841, 0.4304], ["Si", 0.3209, 0.1145, 0.432], ["Si", 0.2352, 0.4201, 0.4304], ["Si", 0.523, 0.5055, 0.4207], ["Si", 0.3948, 0.8, 0.4228], ["Si", 0.6807, 0.8948, 0.4197], ["Si", 0.6021, 0.2001, 0.4176], ["Si", 0.882, 0.2927, 0.4297], ["Si", 0.8085, 0.6023, 0.4222], ["Si", 0.1012, 0.7, 0.4244], ["C", 0.2545, 0.2567, 0.3948], ["C", 0.3453, 0.9567, 0.3924], ["C", 0.4525, 0.6521, 0.3885], ["C", 0.5577, 0.354, 0.3861], ["C", 0.6451, 0.0467, 0.3858], ["C", 0.7496, 0.7482, 0.3879], ["C", 0.856, 0.4464, 0.3913], ["C", 0.9469, 0.1456, 0.3943], ["C", 0.0436, 0.8504, 0.3919], ["C", 0.158, 0.5516, 0.3911], ["Si", 0.101, 0.2005, 0.3577], ["Si", 0.1961, 0.9038, 0.3556], ["Si", 0.3018, 0.6006, 0.3533], ["Si", 0.3999, 0.3018, 0.354], ["Si", 0.4937, 0.9997, 0.3529], ["Si", 0.6003, 0.7, 0.3523], ["Si", 0.7068, 0.4011, 0.3525], ["Si", 0.8013, 0.099, 0.3537], ["Si", 0.9, 0.8001, 0.3533], ["Si", 0.0059, 0.4977, 0.3551], ["C", 0.15, 0.05, 0.3187], ["C", 0.45, 0.15, 0.3187], ["C", 0.35, 0.45, 0.3187], ["C", 0.65, 0.55, 0.3187], ["C", 0.55, 0.85, 0.3187], ["C", 0.85, 0.95, 0.3187], ["C", 0.75, 0.25, 0.3187], ["C", 0.05, 0.35, 0.3187], ["C", 0.95, 0.65, 0.3187], ["C", 0.25, 0.75, 0.3187], ["Si", 0.0, 0.0, 0.2833], ["Si", 0.3, 0.1, 0.2833], ["Si", 0.2, 0.4, 0.2833], ["Si", 0.5, 0.5, 0.2833], ["Si", 0.4, 0.8, 0.2833], ["Si", 0.7, 0.9, 0.2833], ["Si", 0.6, 0.2, 0.2833], ["Si", 0.9, 0.3, 0.2833], ["Si", 0.8, 0.6, 0.2833], ["Si", 0.1, 0.7, 0.2833], ["C", 0.25, 0.25, 0.2479], ["C", 0.35, 0.95, 0.2479], ["C", 0.45, 0.65, 0.2479], ["C", 0.55, 0.35, 0.2479], ["C", 0.65, 0.05, 0.2479], ["C", 0.75, 0.75, 0.2479], ["C", 0.85, 0.45, 0.2479], ["C", 0.95, 0.15, 0.2479], ["C", 0.05, 0.85, 0.2479], ["C", 0.15, 0.55, 0.2479], ["Si", 0.1, 0.2, 0.2125], ["Si", 0.2, 0.9, 0.2125], ["Si", 0.3, 0.6, 0.2125], ["Si", 0.4, 0.3, 0.2125], ["Si", 0.5, 1.0, 0.2125], ["Si", 0.6, 0.7, 0.2125], ["Si", 0.7, 0.4, 0.2125], ["Si", 0.8, 0.1, 0.2125], ["Si", 0.9, 0.8, 0.2125], ["Si", 1.0, 0.5, 0.2125], ["C", 0.15, 0.05, 0.177], ["C", 0.45, 0.15, 0.177], ["C", 0.35, 0.45, 0.177], ["C", 0.65, 0.55, 0.177], ["C", 0.55, 0.85, 0.177], ["C", 0.85, 0.95, 0.177], ["C", 0.75, 0.25, 0.177], ["C", 0.05, 0.35, 0.177], ["C", 0.95, 0.65, 0.177], ["C", 0.25, 0.75, 0.177], ["Si", 0.0, 0.0, 0.1416], ["Si", 0.3, 0.1, 0.1416], ["Si", 0.2, 0.4, 0.1416], ["Si", 0.5, 0.5, 0.1416], ["Si", 0.4, 0.8, 0.1416], ["Si", 0.7, 0.9, 0.1416], ["Si", 0.6, 0.2, 0.1416], ["Si", 0.9, 0.3, 0.1416], ["Si", 0.8, 0.6, 0.1416], ["Si", 0.1, 0.7, 0.1416], ["C", 0.25, 0.25, 0.1062], ["C", 0.35, 0.95, 0.1062], ["C", 0.45, 0.65, 0.1062], ["C", 0.55, 0.35, 0.1062], ["C", 0.65, 0.05, 0.1062], ["C", 0.75, 0.75, 0.1062], ["C", 0.85, 0.45, 0.1062], ["C", 0.95, 0.15, 0.1062], ["C", 0.05, 0.85, 0.1062], ["C", 0.15, 0.55, 0.1062], ["Si", 0.1016, 0.1942, 0.0727], ["Si", 0.1966, 0.8952, 0.0702], ["Si", 0.2997, 0.5983, 0.0715], ["Si", 0.4001, 0.3, 0.0727], ["Si", 0.5, 0.0013, 0.0716], ["Si", 0.6032, 0.7042, 0.0698], ["Si", 0.6981, 0.4064, 0.0728], ["Si", 0.7977, 0.0991, 0.0716], ["Si", 0.8988, 0.7993, 0.0675], ["Si", 0.0014, 0.5018, 0.0714], ["C", 0.1457, 0.0444, 0.034], ["C", 0.4468, 0.1524, 0.0366], ["C", 0.3534, 0.4476, 0.0366], ["C", 0.6526, 0.5534, 0.0342], ["C", 0.5511, 0.8567, 0.0338], ["C", 0.8421, 0.9531, 0.0315], ["C", 0.7459, 0.2557, 0.0399], ["C", 0.0561, 0.346, 0.0397], ["C", 0.9521, 0.6452, 0.0304], ["C", 0.246, 0.743, 0.0337], ["Si", 0.9876, 0.0177, 0.9977], ["Si", 0.3009, 0.0912, 0.0023], ["Si", 0.2074, 0.3786, 0.0049], ["Si", 0.4991, 0.5073, 0.0016], ["Si", 0.3985, 0.7999, 0.0033], ["Si", 0.6822, 0.9357, 0.9936], ["Si", 0.5946, 0.2222, 0.005], ["Si", 0.9003, 0.3026, 0.01], ["Si", 0.8043, 0.575, 0.9951], ["Si", 0.1118, 0.665, 0.9946], ["La", 0.4864, 0.8235, 0.8936], ["O", 0.9277, 0.9824, 0.6647], ["O", 0.614, 0.1425, 0.5428], ["O", 0.3623, 0.9149, 0.7565], ["La", 0.0151, 0.4957, 0.5303], ["O", 0.2833, 0.2241, 0.804], ["La", 0.8861, 0.7886, 0.9047], ["O", 0.5726, 0.4522, 0.5347], ["O", 0.0571, 0.0612, 0.7537], ["La", 0.8098, 0.1266, 0.7104], ["O", 0.504, 0.0399, 0.8781], ["O", 0.2235, 0.1184, 0.6712], ["O", 0.452, 0.3616, 0.6133], ["O", 0.6836, 0.2891, 0.671], ["O", 0.6603, 0.896, 0.589], ["O", 0.1148, 0.7089, 0.5587], ["La", 0.8173, 0.7757, 0.7883], ["La", 0.6004, 0.6872, 0.532], ["O", 0.6818, 0.0054, 0.7722], ["La", 0.4583, 0.1737, 0.6564], ["O", 0.302, 0.7643, 0.8429], ["O", 0.0206, 0.0149, 0.5697], ["O", 0.2614, 0.1079, 0.4803], ["O", 0.9521, 0.6495, 0.4509], ["La", 0.5957, 0.7715, 0.6547], ["O", 0.6633, 0.5585, 0.449], ["O", 0.4471, 0.8696, 0.5298], ["O", 0.093, 0.7101, 0.6534], ["La", 0.1286, 0.9091, 0.6976], ["La", 0.9979, 0.1706, 0.9003], ["O", 0.8157, 0.6219, 0.5651], ["O", 0.6086, 0.7528, 0.7434], ["O", 0.4766, 0.1618, 0.4489], ["O", 0.1981, 0.3834, 0.5691], ["O", 0.7299, 0.2388, 0.4483], ["O", 0.3961, 0.4548, 0.4505], ["La", 0.202, 0.5865, 0.8886], ["La", 0.6182, 0.4821, 0.721], ["O", 0.3526, 0.9462, 0.9756], ["La", 0.1711, 0.2649, 0.73], ["O", 0.132, 0.3622, 0.8778], ["La", 0.4075, 0.2937, 0.5315], ["La", 0.1858, 0.9787, 0.8139], ["O", 0.7589, 0.5959, 0.6666], ["O", 0.1975, 0.0727, 0.8812], ["O", 0.1575, 0.4932, 0.7619], ["La", 0.2902, 0.5502, 0.622], ["O", 0.6801, 0.8713, 0.9459], ["La", 0.9843, 0.5543, 0.7005], ["Al", 0.4301, 0.3118, 0.785], ["O", 0.2528, 0.2371, 0.9754], ["La", 0.9336, 0.8065, 0.6007], ["O", 0.1643, 0.5084, 0.975], ["La", 0.6335, 0.4936, 0.8497], ["La", 0.8461, 0.1313, 0.5242], ["La", 0.9775, 0.4271, 0.8113], ["O", 0.9426, 0.3106, 0.4777], ["Al", 0.5415, 0.9234, 0.744], ["O", 0.3746, 0.0753, 0.5843], ["O", 0.128, 0.4009, 0.6635], ["O", 0.8065, 0.9434, 0.4506], ["O", 0.4192, 0.613, 0.6916], ["O", 0.7671, 0.6337, 0.9489], ["O", 0.673, 0.7503, 0.8549], ["O", 0.8986, 0.3073, 0.5742], ["O", 0.5035, 0.6461, 0.6003], ["O", 0.5455, 0.3609, 0.9764], ["La", 0.3272, 0.6612, 0.7634], ["O", 0.8247, 0.2992, 0.858], ["O", 0.6435, 0.0944, 0.9759], ["O", 0.9461, 0.1753, 0.9801], ["O", 0.4264, 0.4871, 0.8872], ["O", 0.1674, 0.4343, 0.4766], ["O", 0.0311, 0.9898, 0.4777], ["O", 0.1012, 0.7263, 0.9466], ["La", 0.2116, 0.9159, 0.5276], ["O", 0.5473, 0.2736, 0.8269], ["O", 0.5433, 0.8417, 0.4477], ["O", 0.0223, 0.7537, 0.7483], ["O", 0.9236, 0.3269, 0.7369], ["O", 0.8616, 0.4246, 0.9778], ["O", 0.5751, 0.9899, 0.6914], ["O", 0.4462, 0.655, 0.9755], ["O", 0.9169, 0.9807, 0.8527], ["Al", 0.5279, 0.9953, 0.5624], ["O", 0.2491, 0.7531, 0.451], ["O", 0.9845, 0.6352, 0.8515], ["La", 0.6888, 0.4266, 0.6017], ["La", 0.0979, 0.2127, 0.6106], ["O", 0.9954, 0.9585, 0.9498], ["O", 0.7749, 0.5402, 0.7844], ["La", 0.3593, 0.2428, 0.8818], ["La", 0.6996, 0.0973, 0.8407], ["O", 0.4722, 0.4926, 0.7876], ["O", 0.4412, 0.2875, 0.729]]}, "structure_after_r2scan": {"lattice_angstrom": [[8.708, 4.354, 0.0], [-4.354, 8.708, 0.0], [0.0, 0.0, 30.741]], "sites_fractional": [["Si", 0.9703, 0.9821, 0.4293], ["Si", 0.3198, 0.1139, 0.4319], ["Si", 0.2325, 0.4216, 0.4295], ["Si", 0.5208, 0.5042, 0.4205], ["Si", 0.3955, 0.8003, 0.4223], ["Si", 0.682, 0.8955, 0.4193], ["Si", 0.6025, 0.2002, 0.4174], ["Si", 0.8846, 0.29, 0.4296], ["Si", 0.8076, 0.6016, 0.4216], ["Si", 0.1007, 0.6984, 0.4238], ["C", 0.2535, 0.2565, 0.3944], ["C", 0.3454, 0.9565, 0.3918], ["C", 0.4523, 0.6516, 0.3881], ["C", 0.5572, 0.3537, 0.3858], ["C", 0.6458, 0.0472, 0.3853], ["C", 0.7496, 0.748, 0.3874], ["C", 0.8561, 0.4453, 0.391], ["C", 0.9478, 0.1445, 0.3934], ["C", 0.0443, 0.8488, 0.3907], ["C", 0.1574, 0.5518, 0.3898], ["Si", 0.1011, 0.2002, 0.3579], ["Si", 0.1964, 0.9033, 0.3557], ["Si", 0.3018, 0.6007, 0.3534], ["Si", 0.3994, 0.3017, 0.3544], ["Si", 0.494, 1.0, 0.3531], ["Si", 0.6002, 0.7, 0.3526], ["Si", 0.7067, 0.4007, 0.3529], ["Si", 0.8018, 0.0989, 0.3539], ["Si", 0.9, 0.7998, 0.3534], ["Si", 0.0055, 0.4976, 0.3551], ["C", 0.15, 0.05, 0.3187], ["C", 0.45, 0.15, 0.3187], ["C", 0.35, 0.45, 0.3187], ["C", 0.65, 0.55, 0.3187], ["C", 0.55, 0.85, 0.3187], ["C", 0.85, 0.95, 0.3187], ["C", 0.75, 0.25, 0.3187], ["C", 0.05, 0.35, 0.3187], ["C", 0.95, 0.65, 0.3187], ["C", 0.25, 0.75, 0.3187], ["Si", 0.0, 0.0, 0.2833], ["Si", 0.3, 0.1, 0.2833], ["Si", 0.2, 0.4, 0.2833], ["Si", 0.5, 0.5, 0.2833], ["Si", 0.4, 0.8, 0.2833], ["Si", 0.7, 0.9, 0.2833], ["Si", 0.6, 0.2, 0.2833], ["Si", 0.9, 0.3, 0.2833], ["Si", 0.8, 0.6, 0.2833], ["Si", 0.1, 0.7, 0.2833], ["C", 0.25, 0.25, 0.2479], ["C", 0.35, 0.95, 0.2479], ["C", 0.45, 0.65, 0.2479], ["C", 0.55, 0.35, 0.2479], ["C", 0.65, 0.05, 0.2479], ["C", 0.75, 0.75, 0.2479], ["C", 0.85, 0.45, 0.2479], ["C", 0.95, 0.15, 0.2479], ["C", 0.05, 0.85, 0.2479], ["C", 0.15, 0.55, 0.2479], ["Si", 0.1, 0.2, 0.2125], ["Si", 0.2, 0.9, 0.2125], ["Si", 0.3, 0.6, 0.2125], ["Si", 0.4, 0.3, 0.2125], ["Si", 0.5, 1.0, 0.2125], ["Si", 0.6, 0.7, 0.2125], ["Si", 0.7, 0.4, 0.2125], ["Si", 0.8, 0.1, 0.2125], ["Si", 0.9, 0.8, 0.2125], ["Si", 1.0, 0.5, 0.2125], ["C", 0.15, 0.05, 0.177], ["C", 0.45, 0.15, 0.177], ["C", 0.35, 0.45, 0.177], ["C", 0.65, 0.55, 0.177], ["C", 0.55, 0.85, 0.177], ["C", 0.85, 0.95, 0.177], ["C", 0.75, 0.25, 0.177], ["C", 0.05, 0.35, 0.177], ["C", 0.95, 0.65, 0.177], ["C", 0.25, 0.75, 0.177], ["Si", 0.0, 0.0, 0.1416], ["Si", 0.3, 0.1, 0.1416], ["Si", 0.2, 0.4, 0.1416], ["Si", 0.5, 0.5, 0.1416], ["Si", 0.4, 0.8, 0.1416], ["Si", 0.7, 0.9, 0.1416], ["Si", 0.6, 0.2, 0.1416], ["Si", 0.9, 0.3, 0.1416], ["Si", 0.8, 0.6, 0.1416], ["Si", 0.1, 0.7, 0.1416], ["C", 0.25, 0.25, 0.1062], ["C", 0.35, 0.95, 0.1062], ["C", 0.45, 0.65, 0.1062], ["C", 0.55, 0.35, 0.1062], ["C", 0.65, 0.05, 0.1062], ["C", 0.75, 0.75, 0.1062], ["C", 0.85, 0.45, 0.1062], ["C", 0.95, 0.15, 0.1062], ["C", 0.05, 0.85, 0.1062], ["C", 0.15, 0.55, 0.1062], ["Si", 0.1012, 0.1942, 0.0724], ["Si", 0.1966, 0.8949, 0.0699], ["Si", 0.2996, 0.598, 0.0711], ["Si", 0.4002, 0.2999, 0.0723], ["Si", 0.5003, 0.0009, 0.0712], ["Si", 0.6031, 0.7037, 0.0695], ["Si", 0.6984, 0.4056, 0.0724], ["Si", 0.7976, 0.099, 0.0713], ["Si", 0.8987, 0.7991, 0.0672], ["Si", 0.0013, 0.5015, 0.0708], ["C", 0.1456, 0.0444, 0.0343], ["C", 0.4468, 0.152, 0.0368], ["C", 0.353, 0.447, 0.0364], ["C", 0.6517, 0.5522, 0.0343], ["C", 0.5512, 0.856, 0.0338], ["C", 0.8419, 0.9531, 0.032], ["C", 0.7463, 0.2551, 0.0398], ["C", 0.0555, 0.3452, 0.0396], ["C", 0.9514, 0.6453, 0.0299], ["C", 0.2457, 0.7428, 0.0337], ["Si", 0.9876, 0.016, 0.998], ["Si", 0.3007, 0.0907, 0.0025], ["Si", 0.2069, 0.3777, 0.0046], ["Si", 0.4991, 0.5062, 0.0012], ["Si", 0.3981, 0.8001, 0.0033], ["Si", 0.6831, 0.9347, 0.9933], ["Si", 0.5947, 0.2211, 0.0048], ["Si", 0.9003, 0.3014, 0.0092], ["Si", 0.8018, 0.5738, 0.9946], ["Si", 0.1121, 0.6651, 0.994], ["La", 0.4894, 0.8031, 0.8943], ["O", 0.9446, 0.9824, 0.6629], ["O", 0.6162, 0.1202, 0.5404], ["O", 0.3692, 0.8959, 0.7555], ["La", 0.0187, 0.482, 0.5324], ["O", 0.2866, 0.2089, 0.8046], ["La", 0.888, 0.7815, 0.9051], ["O", 0.5799, 0.4342, 0.5342], ["O", 0.0633, 0.0408, 0.7546], ["La", 0.8174, 0.11, 0.7114], ["O", 0.4942, 0.0193, 0.8764], ["O", 0.2329, 0.0995, 0.672], ["O", 0.4578, 0.3392, 0.6125], ["O", 0.6895, 0.2712, 0.6717], ["O", 0.6621, 0.8761, 0.5875], ["O", 0.111, 0.7019, 0.556], ["La", 0.8236, 0.7611, 0.7893], ["La", 0.6033, 0.6686, 0.5331], ["O", 0.6845, 0.9886, 0.7727], ["La", 0.4665, 0.1547, 0.6577], ["O", 0.3047, 0.748, 0.8426], ["O", 0.0201, 0.0015, 0.5677], ["O", 0.2616, 0.1042, 0.4799], ["O", 0.9504, 0.6502, 0.4492], ["La", 0.5967, 0.7497, 0.655], ["O", 0.6619, 0.5578, 0.4479], ["O", 0.4482, 0.8521, 0.5276], ["O", 0.0963, 0.693, 0.6528], ["La", 0.1344, 0.8911, 0.6984], ["La", 0.9964, 0.1617, 0.8997], ["O", 0.8192, 0.6075, 0.5653], ["O", 0.6155, 0.7346, 0.7426], ["O", 0.4757, 0.1613, 0.4476], ["O", 0.1987, 0.3657, 0.5697], ["O", 0.7312, 0.2396, 0.4472], ["O", 0.3925, 0.4544, 0.4496], ["La", 0.2023, 0.5758, 0.8887], ["La", 0.6253, 0.4635, 0.7232], ["O", 0.3522, 0.946, 0.9762], ["La", 0.177, 0.2459, 0.7309], ["O", 0.1319, 0.3531, 0.8772], ["La", 0.4139, 0.2753, 0.5346], ["La", 0.1965, 0.9624, 0.8152], ["O", 0.7607, 0.5762, 0.6661], ["O", 0.194, 0.0633, 0.8813], ["O", 0.1623, 0.4753, 0.7621], ["La", 0.2939, 0.5293, 0.624], ["O", 0.6838, 0.8702, 0.9458], ["La", 0.9875, 0.5361, 0.7002], ["Al", 0.4339, 0.2973, 0.7865], ["O", 0.253, 0.2359, 0.9754], ["La", 0.9367, 0.7931, 0.6003], ["O", 0.1632, 0.5074, 0.975], ["La", 0.6387, 0.4785, 0.8518], ["La", 0.8486, 0.1202, 0.5242], ["La", 0.9805, 0.4149, 0.8111], ["O", 0.9485, 0.3, 0.4771], ["Al", 0.5485, 0.9044, 0.7438], ["O", 0.3778, 0.0557, 0.5834], ["O", 0.1311, 0.38, 0.6641], ["O", 0.8097, 0.9435, 0.4492], ["O", 0.4228, 0.5923, 0.6913], ["O", 0.7585, 0.6291, 0.9485], ["O", 0.6764, 0.7385, 0.8557], ["O", 0.8994, 0.2913, 0.5744], ["O", 0.5024, 0.627, 0.5998], ["O", 0.5459, 0.3594, 0.9764], ["La", 0.3307, 0.6439, 0.764], ["O", 0.8251, 0.2839, 0.8578], ["O", 0.6418, 0.093, 0.9758], ["O", 0.9463, 0.1731, 0.9799], ["O", 0.4272, 0.4798, 0.8885], ["O", 0.1576, 0.4475, 0.4737], ["O", 0.0372, 0.9802, 0.4759], ["O", 0.1057, 0.7244, 0.9457], ["La", 0.2132, 0.9047, 0.5271], ["O", 0.5476, 0.2612, 0.8295], ["O", 0.5443, 0.8426, 0.4462], ["O", 0.0232, 0.7336, 0.7471], ["O", 0.927, 0.3107, 0.7377], ["O", 0.8615, 0.4242, 0.9775], ["O", 0.5837, 0.9689, 0.6909], ["O", 0.4455, 0.655, 0.9756], ["O", 0.9134, 0.969, 0.854], ["Al", 0.5296, 0.9748, 0.5611], ["O", 0.249, 0.7528, 0.4492], ["O", 0.9853, 0.6282, 0.8512], ["La", 0.6952, 0.4102, 0.6032], ["La", 0.0996, 0.1905, 0.6124], ["O", 0.9944, 0.9519, 0.951], ["O", 0.7767, 0.5248, 0.7858], ["La", 0.3581, 0.2303, 0.8824], ["La", 0.6956, 0.0791, 0.8415], ["O", 0.4759, 0.4768, 0.7885], ["O", 0.4497, 0.2681, 0.7308]]}, "definitions": "The barrier for holes is the channel's valence edge less the insulator's, and that for electrons is the insulator's conduction edge less the channel's. By our own rule, the glass's valence edge passes over one filled level for every 20 anions, which in oxides usually puts it 0.2 to 0.7 eV under the highest, and with nitrogen can put it further. Its conduction edge passes over up to as many empty levels that are spread over fewer than ten atoms.", "run_times": ["r²SCAN and HSE06 on the channel's crystal in our DFT code (8 atoms): 9 s on 16 vCPUs (AMD EPYC).", "melt, quench and vibrations of the glass with PET-MAD, 6 runs (95 atoms): 807 to 944 s each on 4 vCPUs (Intel Xeon).", "r²SCAN relaxation of the glass in our DFT code, 6 runs (95 atoms): 131 to 1,472 s each on 16 vCPUs (AMD EPYC, Intel Xeon).", "levels of the glass in our DFT code, once with HSE06 and twice with dielectric-dependent PBE0, 6 runs (95 atoms): 270 to 1,296 s each on 16 vCPUs (AMD EPYC, Intel Xeon).", "melt and quench of the insulator on the channel with PET-MAD, 10 runs (225 atoms): 466 to 1,820 s each on 16 vCPUs (AMD EPYC, Intel Xeon).", "r²SCAN relaxation of the stack in our DFT code, 10 runs (225 atoms): 111 to 300 s each on 16 vCPUs (AMD EPYC, Intel Xeon)."]}